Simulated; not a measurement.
{"series": "Splitting the dimer of Ga(NH2)Z2, in the gas", "what_changes": "the ligand Z", "about": "These values are gathered from the members' own records, and the series may have further members that aren't given here. A pair of members is compared in the methods that have both. The methods disagree on it if two put it in opposite orders, each by more than any stated margin, and it's otherwise too close to tell if one is within that margin. Signs are counted likewise. A percentage is null where the mean size is within the margin. Agreement between methods doesn't show that they're right.", "quantities": [{"quantity": "the reaction's enthalpy at 298 K, in kJ/mol", "methods_and_checks": ["Single points, in Gaussian bases, on PBE0-D3(BJ) structures, with shared vibrational and spin–orbit terms. CCSD(T) is in a triple-zeta basis, with MP2's correction to quadruple zeta. A member may never have been made. The check that follows covers only the members that are marked as within it. On 20 measured enthalpies of splitting dimers (halides of Li, Na, K, Al, Ga, In, Sn and Fe, and Al2Me6), ωB97M-V is off by a mean of 5 kJ/mol (3.1%), and passes the marks that were set beforehand."], "members": [{"member": "GaH2(NH2) (Z = H)", "note": "The dimer is bridged by 2 NH2.", "ωB97M-V": 184.6, "PBE0-D3(BJ)": 189.4, "r²SCAN-D4": 191.8, "ωB97M(2)": 190.0, "CCSD(T)": 192.7}, {"member": "GaMe2(NH2) (Z = Me)", "note": "The dimer is bridged by 2 NH2.", "ωB97M-V": 182.7, "PBE0-D3(BJ)": 186.0, "r²SCAN-D4": 187.7, "ωB97M(2)": 187.3, "CCSD(T)": 190.7}, {"member": "GaCl2(NH2) (Z = Cl)", "note": "The dimer is bridged by 2 NH2.", "ωB97M-V": 225.3, "PBE0-D3(BJ)": 229.5, "r²SCAN-D4": 230.2, "ωB97M(2)": 230.7, "CCSD(T)": 233.2}], "agreement": {"margin": 4.0, "all methods": {"on_each_member's_sign": {"agree": 3, "disagree": 0}, "on_each_pair's_order": {"agree": 2, "disagree": 0, "too_close_to_tell": 1}}, "PBE0-D3(BJ) against ωB97M-V": {"on_each_member's_sign": {"agree": 3, "disagree": 0}, "on_each_pair's_order": {"agree": 2, "disagree": 0, "too_close_to_tell": 1}, "mean_difference": 4.1, "mean_absolute_difference_as_percent_of_the_mean_size": 2.1, "mean_absolute_difference_in_changes_between_members_as_percent_of_their_mean_size": 3.5}, "r²SCAN-D4 against ωB97M-V": {"on_each_member's_sign": {"agree": 3, "disagree": 0}, "on_each_pair's_order": {"agree": 2, "disagree": 0, "too_close_to_tell": 1}, "mean_difference": 5.7, "mean_absolute_difference_as_percent_of_the_mean_size": 2.9, "mean_absolute_difference_in_changes_between_members_as_percent_of_their_mean_size": 5.4}, "ωB97M(2) against ωB97M-V": {"on_each_member's_sign": {"agree": 3, "disagree": 0}, "on_each_pair's_order": {"agree": 2, "disagree": 0, "too_close_to_tell": 1}, "mean_difference": 5.13, "mean_absolute_difference_as_percent_of_the_mean_size": 2.6, "mean_absolute_difference_in_changes_between_members_as_percent_of_their_mean_size": 1.9}, "CCSD(T) against ωB97M-V": {"on_each_member's_sign": {"agree": 3, "disagree": 0}, "on_each_pair's_order": {"agree": 2, "disagree": 0, "too_close_to_tell": 1}, "mean_difference": 8.0, "mean_absolute_difference_as_percent_of_the_mean_size": 4.0, "mean_absolute_difference_in_changes_between_members_as_percent_of_their_mean_size": 0.5}}}]}